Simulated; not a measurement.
{"formula": "AuTaS3", "space_group": "Pnma", "property": "effective masses", "method": {"name": "r²SCAN without spin–orbit coupling or phonons, as the bare bands' conductivity masses, averaged over each edge's carriers at 300 K", "program": "The DFT code and BoltzTraP2 26.3.1"}, "notes": ["A carrier's mass is the harmonic mean over directions.", "The distance to the next band is the least at one k-point, among the states within 0.1 eV of the edge.", "Spin–orbit coupling on its heavy atoms can change the masses markedly.", "Coordinates of k are in the reciprocal axes of the conventional cell."], "caution": "Some of these results are doubtful; see the notes after them.", "values": {"electron_mass_mₑ": 1.6, "electron_masses_by_direction_mₑ": {"along b": 0.88, "along a": 1.7, "along c": 7.0}, "electron_density_of_states_mass_mₑ": 2.4, "effective_density_of_conduction_states_at_300_K_per_cm3": 9.2e+19, "conduction_bottom_at": "Γ", "distance_to_the_next_conduction_band_eV": 0.0, "hole_mass_mₑ": 1.5, "hole_masses_by_direction_mₑ": {"along b": 0.93, "along a": 1.2, "along c": 15}, "hole_density_of_states_mass_mₑ": 2.3, "effective_density_of_valence_states_at_300_K_per_cm3": 8.8e+19, "valence_top_at": "Γ", "distance_to_the_next_valence_band_eV": 0.0}, "structure": {"cell": {"a": 10.029, "b": 3.566, "c": 12.223}, "sites": [["Au", "4c", 0.2481, 0.25, 0.2211], ["Ta", "4c", 0.3876, 0.25, 0.8759], ["S", "4c", 0.2705, 0.25, 0.4222], ["S", "4c", 0.4329, 0.25, 0.0943], ["S", "4c", 0.4266, 0.25, 0.6914]], "relaxed_in": "r²SCAN", "starting_structure": "a calculated one from the Open Quantum Materials Database"}, "ground_state": {"method": "r²SCAN", "program": "dft", "energy_above_hull_meV_per_atom": 84, "magnetic_order": "none"}, "notes_on_the_results": {"notes": ["With spin–orbit coupling the valence top is at a point near k = (0, 0.08, 0.5), so the holes' masses may differ from these.", "The gap of these bands, 0.46 eV, is well under HSE06's with spin–orbit coupling, 0.92, so their edges may be other states than the real ones, or have other shapes.", "The remaining notes are on the crystal's structure and ground state.", "Another structure of this formula, one built by analogy with a form of AgTaS₃, in space group Cmcm, lies 42 meV per atom below the crystal.", "In r²SCAN, a gap as narrow as this crystal's is often half the real one, or less."], "on_the_method": {"known_error": "These bands' gap is far from HSE06's, which our tests don't cover, and a light band's mass can then be off by a factor of two or more."}}, "run_times": {"this_property": ["r²SCAN single point with band energies, 5 runs (20 atoms, 60 k-points): from 15 s (bands at 34 k-points) to 49 s (bands at 320 k-points) on 16 vCPUs (Intel Xeon), summing to 2.5 min.", "BoltzTraP2, band interpolation and Boltzmann transport (20 atoms, 10 bands, 349 irreducible k-points): 4 s on 4 vCPUs (AMD EPYC).", "Together these used 39 vCPU-minutes."]}}